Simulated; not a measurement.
{"formula": "Mn7AuN2", "space_group": "P4/mmm", "property": "electric field gradients and quadrupole couplings", "method": {"name": "r²SCAN", "program": "dft", "known_error": "These runs use the DFT code's usual PAW data, as the ground state did."}, "notes": ["The gradients are for atoms at rest. Vzz is the tensor's principal value of largest size. A coupling is the size of eQVzz/h, for the isotope's tabulated quadrupole moment Q (Stone, IAEA, INDC(NDS)-0833, 2021). A site's number counts its element's sites in the structure's order.", "Spin–orbit coupling is left out, which can move the gradients at and beside Au. In our tests it moved some heavy elements' by next to nothing, and Bi's in Bi₂Se₃ by over half.", "The gradients are those of the magnetic state, whose order, uneven filling of the orbitals or slight distortion can give a site a gradient or an asymmetry that the structure's symmetry forbids. Where it makes a site's atoms differ, the largest is given. An NQR line leaves out the hyperfine field of that order, which would split it.", "The remaining notes are on the crystal's structure and ground state.", "r²SCAN can give a metal moments that are too large, or that the real one lacks, and can choose the wrong order.", "r²SCAN's large moments on Mn made several metals' volumes over 5% too large in our tests."], "caution": "Some of these results are doubtful; see the notes after them.", "structure": {"cell": {"a": 3.996, "c": 7.992}, "sites": [["Mn", "1a", 0, 0, 0], ["Mn", "1b", 0, 0, 0.5], ["Mn", "1c", 0.5, 0.5, 0], ["Mn", "4i", 0, 0.5, 0.2484], ["Au", "1d", 0.5, 0.5, 0.5], ["N", "2g", 0, 0, 0.2492]], "relaxed_in": "r²SCAN", "starting_structure": "a calculated one, made by putting other elements into a structure from the Materials Project or the Crystallography Open Database and relaxing it with the learned potential PET-OMat"}, "values": {"sites": {"Mn1": {"Vzz_1e21_V_per_m2": -5.83, "asymmetry": 0.0, "isotope": "55Mn", "quadrupole_coupling_size_MHz": 46.5, "highest_NQR_line_MHz": 14.0}, "Mn2": {"Vzz_1e21_V_per_m2": -4.34, "asymmetry": 0.0, "isotope": "55Mn", "quadrupole_coupling_size_MHz": 34.6, "highest_NQR_line_MHz": 10.4}, "Mn3": {"Vzz_1e21_V_per_m2": -0.14, "asymmetry": 0.0, "isotope": "55Mn", "quadrupole_coupling_size_MHz": 1.12, "highest_NQR_line_MHz": 0.336}, "Mn4": {"Vzz_1e21_V_per_m2": -5.14, "asymmetry": 0.0, "isotope": "55Mn", "quadrupole_coupling_size_MHz": 41.0, "highest_NQR_line_MHz": 12.3}, "Au": {"Vzz_1e21_V_per_m2": -0.09, "asymmetry": 0.0, "Vzz_axis": "along c", "isotope": "197Au", "quadrupole_coupling_size_MHz": 1.16, "highest_NQR_line_MHz": 0.58}, "N": {"Vzz_1e21_V_per_m2": 0.07, "asymmetry": 0.0, "isotope": "14N", "quadrupole_coupling_size_MHz": 0.034, "highest_NQR_line_MHz": 0.026}}}, "ground_state": {"method": "r²SCAN", "program": "dft", "energy_above_hull_meV_per_atom": 0, "magnetic_order": "ferrimagnetic"}, "notes_on_the_results": {"notes": ["At Au, a coarser mesh of k-points changes the gradient by 33%.", "By Löwdin's projections in the DFT code, Au's d orbitals hold 9.66 electrons, and dxy + dx²−y² − (dxz + dyz)/2 − dz² is 0.00, with z along the axis of Vzz. These counts move charge from anions to cations, so they compare only between sites with like neighbours, and to about 0.03 electron. A positive imbalance makes Vzz more positive, but uneven p orbitals, which aren't counted, often outweigh it.", "The gradient at Au is less sure than the known error says. Those of linear gold(I) were 11 to 38% too small, and those of square-planar gold(III) up to 1.9 mm/s off, most of all where the measured one is near zero.", "At Mn1, Mn2, Mn3, Mn4 and N, a coarser mesh of k-points may change the gradient by up to a quarter, or by 0.04 × 10²¹ V/m² where it is small."]}, "run_times": {"this_property": ["r²SCAN single point with electric field gradients (10 atoms, 3,150 k-points, spin-polarised): 36 s on 16 vCPUs (Intel Xeon).", "r²SCAN single point with electric field gradients on a coarser k-mesh as a check (10 atoms, 1,440 k-points, spin-polarised): 2.8 min on 4 vCPUs (Intel Xeon).", "r²SCAN single point (10 atoms, 648 k-points, spin-polarised): 1.7 min on 4 vCPUs (AMD EPYC).", "Together these used 27 vCPU-minutes."]}}